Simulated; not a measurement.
{"formula": "CrMoO4", "space_group": "I4_1md", "property": "band gap and magnetic moments under pressure", "method": {"name": "r²SCAN+U (U = 1 eV on Cr and 2.7 eV on Mo), from cells of slightly less and more volume with the shape and atoms relaxed, at 0 K", "program": "dft", "known_error": "In our tests of r²SCAN on nine mostly stiff crystals without moments, the gap's dE/d ln V was on average 1.0 eV from the measured one and its dE/dP 7 meV per GPa, though a soft crystal's error per GPa can be many times that, and those tests say nothing of a magnet's slopes."}, "notes": ["The remaining notes are on the crystal's structure and ground state.", "The gap in r²SCAN+U may be too narrow, but a U on Mo or W can also open a gap in a crystal that is really a metal.", "r²SCAN+U can choose the wrong magnetic order, or give one to a crystal that really has none."], "caution": "Some of these results are doubtful; see the notes after them.", "values": {"gap_slope_with_pressure_meV_per_GPa": null, "gap_slope_with_log_volume_eV": null, "least_direct_gap_slope_with_log_volume_eV": null, "log_moment_slope_with_log_volume": 0.22, "hydrostatic_bulk_modulus_GPa": 227}, "structure": {"cell": {"a": 6.424, "c": 6.166}, "sites": [["Cr", "4a", 0, 0, 0], ["Mo", "4a", 0, 0, 0.485], ["O", "8b", 0, 0.193, 0.2477], ["O", "8b", 0, 0.2039, 0.7603]], "relaxed_in": "r²SCAN+U (U = 1 eV on Cr and 2.7 eV on Mo)", "starting_structure": "a calculated one from the Alexandria database"}, "ground_state": {"method": "r²SCAN+U", "program": "dft", "energy_above_hull_meV_per_atom": 0, "band_gap_eV": 0.96, "magnetic_order": "ferromagnetic"}, "notes_on_the_results": {"notes": ["With 2% less and more volume (steps of 0.02 in ln V), and the shape and atoms relaxed, in the same magnetic order, the pressure changes by +4.77 and −4.29 GPa, which is a bulk modulus of 227 GPa. Each 1% of volume changes a by 0.36% and c by 0.28%.", "The r²SCAN+U gap changes by −114 meV when squeezed and by +129 meV when stretched. Those make no single slope. The squeezed side alone gives a dE/d ln V of 5.68 eV and the stretched side 6.45, and neither counts as a result.", "The least direct gap changes by −69 meV when squeezed and by +81 meV when stretched. Those make no single slope. The squeezed side alone gives a dE/d ln V of 3.45 eV and the stretched side 4.04, and neither counts as a result.", "The integral of the spin density's size, which is 0.72 μB per atom, changes by −0.46% when squeezed and by +0.42% when stretched, so d ln m/d ln V is 0.22. The net moment doesn't change."]}, "run_times": {"this_property": ["r²SCAN+U relaxation in a fixed cell, 5 runs (12 atoms, 7×7×7 k-mesh, spin-polarised): from 12 s (1 step) to 32 s (4 steps) on 16 vCPUs (AMD EPYC), summing to 1.8 min.", "r²SCAN+U single point with band energies, 3 runs (12 atoms, 7×7×7 k-mesh, bands at 43 k-points, spin-polarised): 11 to 12 s each on 16 vCPUs (AMD EPYC), summing to 35 s.", "Together these used 38 vCPU-minutes."]}}